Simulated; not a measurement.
{"formula": "SrCa3Hf4O12", "space_group": "Pm", "property": "point defect", "of": {"defect": "interstitial H"}, "method": {"name": "HSE06 supercell at one k-point, with the atoms held where r²SCAN left them after a search in PBEsol, and corrected for its size", "program": "VASP 6.6.1, with our DFT code for the band gap and the permittivities, and pydefect 0.10.1 for the correction", "known_error": "Hydrogen's levels were 0.09 eV from measured ones on average in eight semiconductors, though in wide gaps it came out deep where a shallow state is also seen."}, "notes": ["Charges from +1 to −1 were calculated, in a supercell of 80 atoms whose images lie 11.2 Å apart. There, at one mean-value k-point, away from Γ, VASP relaxed eleven defect structures with PBEsol, and then, with r²SCAN, the best at each charge that the defect held. A relaxation stops, often at its first step in the second functional, once it is predicted to gain under 4 meV more in the first or 8 meV in the second, and that gain is counted. One that runs out of steps may have up to 50 meV left. The size correction (after Kumagai and Oba) uses a static permittivity of 24 to 37 by axis.", "Only its likeliest places were calculated, so a lower one may have been missed. Only the nearest neighbours are listed, so longer bonds may be left out.", "The remaining notes are on the crystal's structure and ground state.", "The gap in r²SCAN is typically 20 to 30% too narrow, by our tests."], "caution": "Some of these results are doubtful; see the notes after them.", "structure": {"cell": {"a": 5.61, "b": 8.022, "c": 5.752, "beta": 89.91}, "sites": [["Sr", "1a", -0.0015, 0, -0.0039], ["Ca", "1a", 0.4754, 0, 0.5063], ["Ca", "1b", 0.4986, 0.5, 0.415], ["Ca", "1b", 0.9782, 0.5, 0.9064], ["Hf", "2c", 0.4884, 0.2531, 0.9591], ["Hf", "2c", 0.9896, 0.2522, 0.4565], ["O", "1a", 0.5664, 0, 0.9201], ["O", "1a", 0.8894, 0, 0.4405], ["O", "1b", 0.0891, 0.5, 0.4894], ["O", "1b", 0.3858, 0.5, 1.0015], ["O", "2c", 0.1965, 0.2093, 0.7491], ["O", "2c", 0.2914, 0.1982, 0.2582], ["O", "2c", 0.6947, 0.3063, 0.6648], ["O", "2c", 0.7904, 0.3024, 0.1591]], "relaxed_in": "r²SCAN", "starting_structure": "a calculated one from the Materials Project"}, "values": {"host_band_gap_eV": 6.07, "stable_charges": [1, -1], "transition_levels": [{"charges": "+1/-1", "above_valence_band_eV": 4.45, "below_conduction_band_eV": 1.61}]}, "ground_state": {"method": "r²SCAN", "program": "our DFT code", "energy_above_hull_meV_per_atom": 8, "magnetic_order": "none"}, "notes_on_the_results": {"notes": ["VASP then ran HSE06 on four of the defect's structures and on the perfect cell, with the atoms held. Those are the states that were stable in r²SCAN or might become so, and the hybrid hasn't tested any other charge. The valence-band top is the perfect cell's highest level, moved by r²SCAN's step from its k-point to the true top, and the gap of 6.1 eV is HSE06's by our DFT code. These values leave out spin–orbit coupling, which narrows the ground state's gap by 0.08 eV.", "As the Fermi level rises through the gap, the defect's charge goes from +1 to −1. (+1/−1) lies 4.45 eV above the valence-band top and 1.61 eV below the conduction-band bottom. It takes more than one electron at once (negative U), and there the charge 0 lies 1.46 eV higher.", "Counting from the valence-band top, the study from r²SCAN's energies, in the same gap, has (+1/−1) at 4.34 eV.", "At a charge of +1, it has 1 O at 1.01 Å. At a charge of −1, it has 2 Hf at 2.08 to 2.16 Å, 4 O at 2.12 to 2.47 Å, 1 Ca at 2.15 Å and 1 Sr at 2.46 Å.", "HSE06 often makes so wide a gap too narrow, by a few tenths of an eV or, in the widest, by over 2 eV, so levels may lie further from one edge or both than is given, and one just inside the true gap may be missed."]}, "run_times": {"this_property": ["Our DFT code, r²SCAN single point (20 atoms, 36 k-points): 23 s on 4 vCPUs (Intel Xeon).", "Our DFT code, HSE06 single point with band energies (20 atoms, 24 k-points, bands at 1 k-point): 90 s on 16 vCPUs (Intel Xeon).", "Our DFT code, r²SCAN single point with band energies (20 atoms, 84 k-points, bands at 4 k-points): 39 s on 4 vCPUs (Intel Xeon).", "Our DFT code, r²SCAN DFPT Γ-point phonons, permittivity and Born charges with their ground state (20 atoms, 36 k-points, further k-points of its own for the field's response): 93 s on 16 vCPUs (AMD EPYC).", "pydefect, finite-size charge corrections, 19 runs: 1 to 3 s each on 4 vCPUs (AMD EPYC), summing to 41 s.", "Its runs, timed or not, include those on the perfect crystal, and the semilocal search for the defect's structures."]}}